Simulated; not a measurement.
{"title": "SiF₄(g) → SiF₃* + F*, at two neighbouring top atoms (bare C and bare C) on otherwise H-covered 4H-SiC(000-1)", "sort": "dissociative adsorption", "process": "epitaxy on 4H-SiC from the vapour, or its doping, pretreatment or contamination", "equation": "SiF₄(g) → SiF₃* + F*", "surface": "H-covered 4H-SiC(000-1): the face that ends in C. Each dangling bond bears H, except at the reacting site. The site is two neighbouring top atoms (C and C), which are bare. What it costs to uncover a site isn't counted. In the equation, * marks a group on the surface.", "molecules": ["silicon tetrafluoride"], "series": [{"series": "dissociative adsorption, as the reaction changes (crystal: 4H-SiC; face: (000-1); cover of the other sites: H; at two neighbouring top atoms (bare C and bare C))", "what_changes": "the reaction", "here": "SiF₄(g) → SiF₃* + F*"}, {"series": "dissociative adsorption, as the face changes (reaction: SiF₄(g) → SiF₃* + F*; crystal: 4H-SiC; cover of the other sites: H)", "what_changes": "the face", "here": "(000-1), at two neighbouring top atoms (bare C and bare C)"}], "method": {"slab": "The slab has 8 atomic layers, and was built at the bulk's r²SCAN+rVV10 lattice constants. Its lowest two layers are held, as is the underside's ending of H. The top's reconstruction and cover were chosen, and weren't tested against others. For this record DFT relaxed all but the 36 held atoms of the slab's 118 (Si₄₈C₄₈H₂₂), in a periodic cell of 10.65 by 10.65 Å at 120° (0.98 nm²) that is 27.5 Å high.", "dft": "Plane-wave PAW DFT in our DFT code, with a cutoff of 570 eV (around which the plane waves fade out), a 2×2 mesh of k-points shifted from Γ by 0.5 and 0.5 of a step, Gaussian smearing of 0.02 eV and a dipole correction. Each gas is one molecule in a box, at the same cutoff. Structures were converged on r²SCAN+rVV10's own forces, to 0.03 eV/Å unless a doubt says otherwise, by our optimiser, in which a learned potential only chooses the next point. Each energy is then a single point with a search for lower electronic states, magnetic ones included. The values in HSE06-D3(BJ), rev-vdW-DF2 and RPBE are such single points on r²SCAN+rVV10's structures, and not those methods' own minima or saddles. RPBE has no dispersion term, so can put a state that dispersion binds, as it does a large adsorbed molecule, far too high.", "search": "Paths were searched with the potential PET-MAD (PET-MAD-S 1.6, learned from r²SCAN without spin), with D3(BJ) added. From 2 choices of reacting atoms it relaxed 284 poses with the bonds half made, tried to climb from 2 of them to saddles, and drove the bonds from 30 other starts, and found 29 paths, repeats included. 2 of the lowest paths were then tried in DFT. The record gives one that runs downhill from the gas if there is one, and otherwise the lowest, preferring those without side reactions. Each saddle has a negative curvature in DFT, and was followed down on both sides. A lower path, or another reaction altogether, may exist. Any barrier between the gas and the path's start wasn't searched for in DFT.", "zero_point_terms": "They are harmonic, from the vibrations of 12 atoms at and around the reacting bonds, with all the others held. Each is for r²SCAN+rVV10's own states, and needn't suit a method whose value is between others.", "warnings": "The optimiser's points go through the program's interface for dynamics, which can warn of a trajectory's energy whenever the search jumps to an unrelated structure. A real change of electronic state at a given structure shows against its single point, and is then listed as a doubt."}, "known_errors": ["This sort of step missed our check against measurements. Against 3 measured activation energies of hydrides' and HCl's sticking on Si(001) and Ge(001), with zero-point terms added and the lowest of our mechanisms for each, r²SCAN+rVV10 was off by 0.33 eV on average (98% of their mean size), and too low in each. On the same structures the error was 0.26 eV (77%) in HSE06-D3(BJ), 0.21 eV (62%) in rev-vdW-DF2, 0.19 eV (57%) in RPBE. An apparent activation energy of sticking is only a rough measure of the saddle's energy from the gas.", "In 94 random steps of this kind, a second search with two to four times the tries found a path more than 0.1 eV lower, or one with no barrier, in 6, where barriers averaged 1.0 eV. Six slower ones hadn't ended, and neither search can find a mechanism that wasn't among its routes.", "On our structures, mostly of non-metals, VASP's single points repeated 133 of r²SCAN+rVV10's barriers to 0.008 eV on average (1% of their mean size), and 159 reaction energies to 0.012 eV (1%). A finer k-mesh moved such values by under 0.01 eV on average (under 1%), and by 0.17 eV at most.", "Energies are electronic ones, extrapolated to no smearing, with no zero-point, thermal or entropy terms and no spin–orbit coupling. They hold for this slab and coverage, and the slab's size wasn't varied for this case."], "doubts": ["Some of these results are doubtful; see the notes after them."], "reacting_bonds": {"site_and_mechanism": "SiF₃ goes to a surface C atom and F to the other", "bonds_to_form": ["Si119–C1", "F120–C6"], "bonds_to_break": ["Si119–F120"]}, "outcome": "One saddle was found on the path.", "values": [{"quantity": "barrier", "definition": "The energy of the saddle less that of the path's start.", "eV": {"r²SCAN+rVV10": 0.54, "HSE06-D3(BJ)": 0.76, "rev-vdW-DF2": 0.34, "RPBE": 0.66}, "agreement": "The slab's 3 methods with dispersion span 0.42 eV, or 78% of r²SCAN+rVV10's value.", "zero_point_term_to_add_eV": {"r²SCAN+rVV10": -0.03}}, {"quantity": "saddle's energy from the gas", "definition": "The energy of the saddle less that of the reactants apart. It's negative where the saddle lies below the gas's level.", "eV": {"r²SCAN+rVV10": 0.22, "HSE06-D3(BJ)": 0.4, "rev-vdW-DF2": 0.06, "RPBE": 0.82}, "agreement": "The slab's 3 methods with dispersion agree on the sign, and span 0.34 eV, or 155% of r²SCAN+rVV10's value. RPBE, without dispersion, has the same sign as r²SCAN+rVV10.", "zero_point_term_to_add_eV": {"r²SCAN+rVV10": -0.02}}, {"quantity": "reverse barrier", "definition": "The energy of the saddle less that of the path's end.", "eV": {"r²SCAN+rVV10": 2.04, "HSE06-D3(BJ)": 2.5, "rev-vdW-DF2": 2.09, "RPBE": 1.96}, "agreement": "The slab's 3 methods with dispersion span 0.46 eV, or 23% of r²SCAN+rVV10's value.", "zero_point_term_to_add_eV": {"r²SCAN+rVV10": -0.06}}, {"quantity": "largest rise", "definition": "Each method's own largest rise from one state to a later one, between the reactants and the products, among the states that it calculated. In r²SCAN+rVV10 it's from the path's start to the saddle.", "eV": {"r²SCAN+rVV10": 0.54, "HSE06-D3(BJ)": 0.76, "rev-vdW-DF2": 0.34, "RPBE": 0.82}, "agreement": "The slab's 3 methods with dispersion span 0.42 eV, or 78% of r²SCAN+rVV10's value.", "zero_point_term_to_add_eV": {"r²SCAN+rVV10": -0.03}}, {"quantity": "adsorption energy", "definition": "The energy of the path's start less that of the reactants apart. It's negative where the gas binds, before it reacts. Only places near the reacting sites were searched.", "eV": {"r²SCAN+rVV10": -0.32, "HSE06-D3(BJ)": -0.36, "rev-vdW-DF2": -0.27, "RPBE": 0.16}, "agreement": "The slab's 3 methods with dispersion agree on the sign, and span 0.09 eV, or 28% of r²SCAN+rVV10's value. RPBE, without dispersion, has the opposite sign to r²SCAN+rVV10.", "zero_point_term_to_add_eV": {"r²SCAN+rVV10": 0.01}}, {"quantity": "reaction energy", "definition": "The energy of the path's end less that of the reactants apart. It's negative where the step releases energy. The product is the minimum in which this path ends, and may not be the lowest.", "eV": {"r²SCAN+rVV10": -1.82, "HSE06-D3(BJ)": -2.1, "rev-vdW-DF2": -2.03, "RPBE": -1.14}, "agreement": "The slab's 3 methods with dispersion agree on the sign, and span 0.28 eV, or 15% of r²SCAN+rVV10's value. RPBE, without dispersion, has the same sign as r²SCAN+rVV10.", "zero_point_term_to_add_eV": {"r²SCAN+rVV10": 0.04}}], "rate_constants": {"about": "log₁₀ of rates in s⁻¹ over one saddle at one site, by harmonic transition-state theory. Each takes its method's energies, and r²SCAN+rVV10's quantum vibrations of the atoms that the zero-point terms cover, with those under 50 cm⁻¹ raised to that. The spread is that of the methods with dispersion. It isn't the whole error, since tunnelling, other paths, anharmonic motion and the other atoms' entropy are left out. None is given where a barrier is too low for the theory, or from a molecule that the method binds by under 3kT. They haven't been checked against measurements, and aren't rates of growth or etching.", "tables": [{"of": "From the gas over the saddle. It's for a free site and an ideal gas at 1 Torr, and holds while adsorbed molecules mostly desorb again. None is given where they would mostly fill the site.", "rates": [{"celsius": 1100, "log10_per_second": {"r²SCAN+rVV10": 1.6, "HSE06-D3(BJ)": 1.0, "rev-vdW-DF2": 2.2, "RPBE": -0.6}, "spread_in_decades": 1.2}, {"celsius": 1350, "log10_per_second": {"r²SCAN+rVV10": 1.9, "HSE06-D3(BJ)": 1.4, "rev-vdW-DF2": 2.4, "RPBE": 0.0}, "spread_in_decades": 1.0}, {"celsius": 1600, "log10_per_second": {"r²SCAN+rVV10": 2.1, "HSE06-D3(BJ)": 1.6, "rev-vdW-DF2": 2.5, "RPBE": 0.5}, "spread_in_decades": 0.9}]}, {"of": "Backwards from the path's end over the saddle.", "rates": [{"celsius": 1100, "log10_per_second": {"r²SCAN+rVV10": 6.4, "HSE06-D3(BJ)": 4.7, "rev-vdW-DF2": 6.2, "RPBE": 6.7}, "spread_in_decades": 1.7}, {"celsius": 1350, "log10_per_second": {"r²SCAN+rVV10": 7.6, "HSE06-D3(BJ)": 6.2, "rev-vdW-DF2": 7.4, "RPBE": 7.8}, "spread_in_decades": 1.4}, {"celsius": 1600, "log10_per_second": {"r²SCAN+rVV10": 8.4, "HSE06-D3(BJ)": 7.2, "rev-vdW-DF2": 8.3, "RPBE": 8.6}, "spread_in_decades": 1.2}]}]}, "notes": ["Si119–F120 parted between intermediate 1 and the path's end, along a rough scan that rose by 0.02 eV at most and stayed below the highest saddle.", "Where two minima follow each other on the path, the saddle between them wasn't located. They can differ in conformation or in bonding.", "In the potential, 1 of the 29 paths that were found reached the product with no saddle."], "states": {"about": "All of these are r²SCAN+rVV10's, unless a key names another method. An atom's number is its place in the cell, and a bonded neighbour is any atom within about 1.3 times the sum of the covalent radii, which at a saddle can be a mere contact. Energies count from the surface before the step, with any arriving gas far away. An imaginary wavenumber is from DFT's curvature along a direction that the optimiser's model gave, so its size is a lower limit. Atoms' moments are Hirshfeld's. A slab's gap and edges are those of the whole thin slab at its k-points, surface states and underside included, so they aren't the material's own. Those points omit Γ, so they can overstate even the slab's gap, and serve only to compare states. Where a molecule has no bound empty level, its LUMO is a state of its box. The dipole is the whole cell's, and is positive where its positive end is on top.", "in_order": [{"state": "the surface before the step", "is": "a minimum", "bonded_neighbours_Å": {"C1": "Si16 1.84, Si23 1.84, Si13 1.84", "C6": "Si16 1.84, Si20 1.84, Si17 1.84"}, "bader_charges_e": {"C1": -2.32, "C6": -2.32}, "moments_muB": {"cell": 2.0, "C1": 0.59, "C6": 0.59, "Si16": 0.11}, "gap_eV": {"r²SCAN+rVV10": 1.25, "HSE06-D3(BJ)": 1.89}, "band_edges_from_the_vacuum_eV": {"r²SCAN+rVV10": {"highest_filled": -4.38, "lowest_empty": -3.13}, "HSE06-D3(BJ)": {"highest_filled": -4.74, "lowest_empty": -2.85}}, "dipole_e_Å": 1.0}, {"state": "the arriving gas", "is": "a molecule of SiF₄", "lengths_Å": {"Si119–F120": 1.56}, "bonded_neighbours_Å": {"Si119": "F123 1.56, F122 1.56, F121 1.56, F120 1.56", "F120": "Si119 1.56"}, "bader_charges_e": {"Si119": 3.4, "F120": -0.85}, "homo_lumo_gap_eV": {"r²SCAN+rVV10": 10.54, "HSE06-D3(BJ)": 11.55}}, {"state": "the path's start", "is": "a minimum", "energy_eV": -0.32, "lengths_Å": {"Si119–C1": 3.41, "F120–C6": 3.42, "Si119–F120": 1.56}, "bonded_neighbours_Å": {"C1": "Si16 1.84, Si23 1.84, Si13 1.85", "C6": "Si16 1.84, Si20 1.84, Si17 1.84", "Si119": "F120 1.56, F122 1.56, F121 1.56, F123 1.56", "F120": "Si119 1.56"}, "bader_charges_e": {"C1": -2.32, "C6": -2.31, "Si119": 3.39, "F120": -0.86, "sum over the atoms from the gas": -0.04}, "moments_muB": {"cell": 2.0, "C6": 0.59, "C1": 0.57}, "gap_eV": {"r²SCAN+rVV10": 1.12, "HSE06-D3(BJ)": 1.76}, "dipole_e_Å": 0.93}, {"state": "the saddle", "is": "a saddle", "energy_eV": 0.22, "lengths_Å": {"Si119–C1": 2.47, "F120–C6": 2.92, "Si119–F120": 1.59}, "angles_deg": {"F120–Si119–C1": 83, "Si119–F120–C6": 122}, "imaginary_wavenumber_per_cm": 426, "bonded_neighbours_Å": {"C1": "Si16 1.85, Si23 1.85, Si13 1.85", "C6": "Si20 1.84, Si17 1.84, Si16 1.84", "Si119": "F122 1.59, F120 1.59, F121 1.59, F123 1.60", "F120": "Si119 1.59"}, "bader_charges_e": {"C1": -2.58, "C6": -2.26, "Si119": 3.32, "F120": -0.88, "sum over the atoms from the gas": -0.18}, "moments_muB": {"cell": -0.97, "C6": -0.59, "C1": 0.15}, "gap_eV": {"r²SCAN+rVV10": 0.0, "HSE06-D3(BJ)": 0.29}, "dipole_e_Å": 0.15}, {"state": "intermediate 1", "is": "a minimum", "energy_eV": 0.07, "lengths_Å": {"Si119–C1": 2.12, "F120–C6": 2.83, "Si119–F120": 1.62}}, {"state": "the path's end", "is": "a minimum", "energy_eV": -1.82, "lengths_Å": {"Si119–C1": 1.82, "F120–C6": 1.46, "Si119–F120": 3.11}, "bonded_neighbours_Å": {"C1": "Si119 1.82, Si16 1.90, Si13 1.91, Si23 1.91", "C6": "F120 1.46, Si16 1.88, Si17 1.89, Si20 1.89", "Si119": "F123 1.58, F122 1.58, F121 1.59, C1 1.82", "F120": "C6 1.46"}, "bader_charges_e": {"C1": -2.9, "C6": -1.6, "Si119": 3.26, "F120": -0.65, "sum over the atoms from the gas": 0.01}, "gap_eV": {"r²SCAN+rVV10": 3.19, "HSE06-D3(BJ)": 3.78}, "dipole_e_Å": 0.47}]}, "structures": {"about": "Positions in Å of the reacting groups and the atoms that hold them, with the vacuum along +z. The slab is periodic in its plane, so two bonded atoms may be printed a cell apart. The minima and saddles are r²SCAN+rVV10's.", "the path's start": "C1 3.55 0.00 15.50; C6 3.55 3.08 15.49; Si13 1.76 0.00 15.05; Si16 4.45 1.54 15.06; Si17 1.76 3.07 15.05; Si20 4.45 4.63 15.05; Si23 4.45 -1.55 15.05; Si119 3.57 0.10 18.91; F120 2.86 1.38 18.38; F121 2.81 -1.19 18.46; F122 5.06 0.05 18.44; F123 3.56 0.15 20.47", "the saddle": "C1 3.56 0.00 15.69; C6 3.56 3.08 15.46; Si13 1.80 0.00 15.09; Si16 4.44 1.51 15.10; Si17 1.76 3.08 15.05; Si20 4.45 4.63 15.05; Si23 4.43 -1.51 15.09; Si119 3.57 0.12 18.15; F120 2.94 1.55 17.88; F121 2.68 -1.19 18.01; F122 5.14 -0.04 18.00; F123 3.53 0.20 19.75", "the path's end": "C1 3.55 0.01 15.74; C6 3.55 3.07 15.61; Si13 1.77 0.01 15.06; Si16 4.46 1.52 15.04; Si17 1.75 3.08 15.03; Si20 4.45 4.63 15.03; Si23 4.44 -1.55 15.07; Si119 3.55 -0.01 17.56; F120 3.54 3.06 17.07; F121 3.52 -1.47 18.18; F122 4.83 0.65 18.23; F123 2.29 0.68 18.23"}, "notes_on_the_results": {"doubts": ["Another proposed path, which might be lower, came to nothing in DFT. It reacted in another way first.", "One of the potential's lowest adsorbed complexes reacted as DFT relaxed it, by this step or another, so there may be a way with no barrier, or a deeper well before the saddle.", "In the saddle and intermediate 1 the total moment doesn't fit the number of electrons, since levels are partly filled. That is no true spin state of one reacting site."]}, "run_times": ["relaxations with the learned potential PET-MAD and D3(BJ) (118 atoms): 44 s on 8 vCPUs (AMD EPYC).", "r²SCAN+rVV10 relaxation in our DFT code, with the learned potential PET-MAD choosing the steps, 10 runs (118 to 123 atoms): 58 to 2,874 s each on 16 vCPUs (AMD EPYC, Intel Xeon).", "r²SCAN+rVV10 single point in our DFT code, with a search for lower electronic states, 14 runs (118 to 123 atoms): 113 to 1,144 s each on 16 vCPUs (AMD EPYC, Intel Xeon, Intel Xeon 6975P-C).", "search for the step's paths with the learned potential PET-MAD and D3(BJ), 2 runs (123 atoms): 495 to 1,971 s each on 16 vCPUs (AMD EPYC, Intel Xeon).", "r²SCAN+rVV10 relaxation of a molecule in our DFT code, with the learned potential PET-MAD choosing the steps (5 atoms): 40 s on 8 vCPUs (Intel Xeon).", "r²SCAN+rVV10 single point of a molecule in our DFT code, with a search for lower electronic states (5 atoms): 40 s on 8 vCPUs (Intel Xeon).", "r²SCAN+rVV10 search for saddles and their ends in our DFT code, with the learned potential PET-MAD choosing the steps, 2 runs (123 atoms): 21,647 to 21,909 s each on 16 vCPUs (Intel Xeon, Intel Xeon 6975P-C).", "search for the lowest product with the learned potential PET-MAD and D3(BJ) (123 atoms): 351 s on 16 vCPUs (AMD EPYC).", "rev-vdW-DF2 single point of a molecule in our DFT code, with a search for lower electronic states (5 atoms): 17 s on 8 vCPUs (Intel Xeon).", "RPBE single point of a molecule in our DFT code, with a search for lower electronic states (5 atoms): 15 s on 8 vCPUs (AMD EPYC 9755).", "HSE06-D3(BJ) single point of a molecule in our DFT code, with a search for lower electronic states (5 atoms): 32 s on 8 vCPUs (AMD EPYC 9755).", "ωB97M-V single point of a molecule in our DFT code, with a search for lower electronic states (5 atoms): 100 s on 8 vCPUs (AMD EPYC 9755).", "rev-vdW-DF2 single point in our DFT code, with a search for lower electronic states, 3 runs (118 to 123 atoms): 86 to 435 s each on 16 vCPUs (AMD EPYC, Intel Xeon).", "RPBE single point in our DFT code, with a search for lower electronic states, 3 runs (118 to 123 atoms): 64 to 176 s each on 16 vCPUs (Intel Xeon, Intel Xeon 6975P-C).", "HSE06-D3(BJ) single point in our DFT code, with a search for lower electronic states, 2 runs (118 to 123 atoms): 257 to 629 s each on 16 vCPUs (AMD EPYC, Intel Xeon).", "ωB97M-V single point in our DFT code, with a search for lower electronic states, 2 runs (118 to 123 atoms): 1,761 to 2,879 s each on 16 vCPUs (AMD EPYC, Intel Xeon).", "r²SCAN+rVV10 force constants by finite differences in our DFT code, 6 runs (118 to 123 atoms): 1,360 to 3,024 s each on 16 vCPUs (AMD EPYC, AMD EPYC 9755, Intel Xeon, Intel Xeon 6975P-C).", "r²SCAN+rVV10 force constants by finite differences in our DFT code (5 atoms): 202 s on 8 vCPUs (AMD EPYC 9755).", "HSE06-D3(BJ) single point in our DFT code, with a search for lower electronic states (123 atoms): 20 s on one H100.", "rev-vdW-DF2 single points on 3 structures in our DFT code, with a search for lower electronic states (123 atoms): 598 s on 16 vCPUs (AMD EPYC).", "RPBE single points on 3 structures in our DFT code, with a search for lower electronic states (123 atoms): 450 s on 16 vCPUs (Intel Xeon).", "HSE06-D3(BJ) single points on 3 structures in our DFT code, with a search for lower electronic states (123 atoms): 94 s on one H100."]}